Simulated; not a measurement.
{"formula": "La4AsN2Te2", "space_group": "C2/m", "property": "electric field gradients and quadrupole couplings", "method": {"name": "r²SCAN+rVV10", "program": "dft", "known_error": "In our tests on 74 crystals, none a known magnet or with a U, 83 quadrupole couplings lay typically 10% from the measured ones, but small ones can be far off, and in four salts with nearly degenerate d orbitals Fe's Mössbauer splittings were mostly 1.6 to 3 times too large."}, "notes": ["The gradients are for atoms at rest. Vzz is the tensor's principal value of largest size. A coupling is the size of eQVzz/h, for the isotope's tabulated quadrupole moment Q (Stone, IAEA, INDC(NDS)-0833, 2021). A site's number counts its element's sites in the structure's order.", "Spin–orbit coupling is left out, which can move the gradients at and beside Te. In our tests it moved some heavy elements' by next to nothing, and Bi's in Bi₂Se₃ by over half.", "The gradients are those of the magnetic state, whose order, uneven filling of the orbitals or slight distortion can give a site a gradient or an asymmetry that the structure's symmetry forbids. Where it makes a site's atoms differ, the largest is given. An NQR line leaves out the hyperfine field of that order, which would split it.", "The remaining notes are on the crystal's structure and ground state.", "Where the moments lie on non-metals, the gap in r²SCAN+rVV10 can be far narrower than a hybrid functional's.", "r²SCAN+rVV10 can choose the wrong magnetic order, or give one to a crystal that really has none."], "values": {"sites": {"La1": {"Vzz_1e21_V_per_m2": 11.8, "asymmetry": 0.42, "isotope": "139La", "quadrupole_coupling_size_MHz": 59.0, "highest_NQR_line_MHz": 12.4}, "La2": {"Vzz_1e21_V_per_m2": -9.98, "asymmetry": 0.44, "isotope": "139La", "quadrupole_coupling_size_MHz": 49.7, "highest_NQR_line_MHz": 10.4}, "As": {"Vzz_1e21_V_per_m2": 26.3, "asymmetry": 0.18, "Vzz_axis": "at 71° to its shortest bond (to La)", "isotope": "75As", "quadrupole_coupling_size_MHz": 198, "highest_NQR_line_MHz": 99.6}, "N": {"Vzz_1e21_V_per_m2": -1.3, "asymmetry": 0.67, "isotope": "14N", "quadrupole_coupling_size_MHz": 0.64, "highest_NQR_line_MHz": 0.588}, "Te": {"Vzz_1e21_V_per_m2": 10.5, "asymmetry": 0.13}}}, "structure": {"cell": {"a": 16.514, "b": 4.248, "c": 7.565, "beta": 111.99}, "sites": [["La", "4i", 0.2147, 0, 0.1586], ["La", "4i", 0.4575, 0, 0.2356], ["As", "2a", 0, 0, 0], ["N", "4i", 0.3227, 0, 0.0187], ["Te", "4i", 0.1274, 0, 0.5193]], "relaxed_in": "r²SCAN+rVV10", "starting_structure": "a calculated one from the Alexandria database"}, "ground_state": {"method": "r²SCAN+rVV10", "program": "dft", "energy_above_hull_meV_per_atom": 78, "magnetic_order": "antiferromagnetic"}, "notes_on_the_results": {"notes": ["By Löwdin's projections, As's p orbital along the axis of Vzz holds 1.05 electrons, and the two across it 1.37 each on average. These counts move charge from anions to cations, so they compare only between sites with like neighbours, and to about 0.03 electron. In our tests such counts followed large changes of a gradient, but not always those of about 10%."]}, "run_times": {"this_property": ["r²SCAN+rVV10 single point with electric field gradients (18 atoms, 192 k-points, spin-polarised): 48 s on 16 vCPUs (AMD EPYC).", "r²SCAN+rVV10 single point (18 atoms, 192 k-points, spin-polarised): 1.7 min on 16 vCPUs (AMD EPYC).", "Together these used 40 vCPU-minutes."]}}